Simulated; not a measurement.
{"film": "amorphous InGaZnO₄ of low density (5.24 g/cm³)", "defect": "an oxygen vacancy", "method": "Plane-wave PAW DFT in VASP 6.6.1, with the potentials In_d, Ga_d_GW, Zn, O and H, at 450 eV, in a periodic amorphous cell of about 72 metal atoms, made self-consistent at the one k-point (¼, ¼, ¼). Each run begins with a rough one in PBEsol, which in a charged cell gives a BRMIX warning, as it starts from neutral atoms. Every run is a single point at a structure that r²SCAN relaxed in our DFT code, in a cell that a learned potential had quenched. A defect's structure is a minimum from a search about one site. It needn't be the lowest there, nor its charge the stable one. The cell has one defect for about 100 O, and a uniform background cancels any charge. Its O are matched to the perfect film's by the least movement, which also names any vacant site, and a distance from the defect is from the nearest of that site and its H. The O K edge is the absorption of X-rays by one O's 1s electron, in the dipole approximation, as the mean of three polarisations. The cell is made self-consistent, without spin, with a whole 1s electron or half of one taken from that O and from the cell, in the meta-GGA r²SCAN or LAK. With that density held, the empty levels are found at four special k-points. A line's energy is its level, plus the cost in total energy of the whole hole in the same functional, plus one constant for each method, which puts crystalline ZnO's highest peak at 537.6 eV, the median of seven published spectra, which span 1.1 eV. Lines are Gaussians, 1 eV wide at half height, and there are no vibrations or excitations of a second electron. Everything is for 528 to 548 eV. The edge is where the cross-section first reaches 0.25 Mb, the mean energy is weighted by it, and a peak is a maximum that stands out by 3% of the highest. An initial-state shift is the depth of r²SCAN's 1s level with no hole, less the mean in the perfect cell. For that, the levels of the half of the atoms that lie furthest from the defect are aligned with the perfect cell's. The O is the hydroxyl's, or at a vacancy the one within 4 Å whose level the vacancy changes most, up or down. It's compared with the O at the same site of the perfect film. A film's spectrum would be the mean over all its O. The initial-state shifts aren't corrected for the charged defect's periodic images or background. In, Ga and Zn count as bonded to O within 2.65, 2.35 and 2.5 Å, and to H within 2.45, 2.2 and 2.25, and H to O within 1.3.", "film's_making": "The film is modelled by 8 cubic, periodic and stoichiometric cells of 168 atoms, with no surface and no hydrogen of their own. A learned potential cooled each from a melt, at 10 K/ps from 1,900 to 700 K, in a swollen box that it then released, which left it less dense, with wider voids. r²SCAN relaxed the cells to zero pressure, though a cube keeps a shear stress of about 1 GPa, and aged them: it put a vacancy (neutral, and +2) or a proton at each O, or a hydride beside each metal atom, relaxed, undid that and relaxed again, and kept any form that was over 0.04 eV lower with no O–O or metal–metal bond. A wider search can still find lower ones. A sputtered or ALD film isn't made so, and its structure may differ.", "known_errors": "At three sites in r²SCAN with a whole hole, a 3×3×3 mesh in place of the four k-points changed the cross-section by 1% on average, and moved the edge and peaks by at most 0.1 eV, though a faint peak can come or go. No larger cell was tried, and no second code has repeated a spectrum.", "lab_check": "Six measured peaks of crystalline β-Ga₂O₃, In₂O₃ and Mg(OH)₂ were compared with our nearest ones. On the scale that we had fixed beforehand, from the highest peaks of ZnO and MgO, r²SCAN's with a whole hole were 1.0 eV off on average, or 30% of the peaks' spacing, which misses our bar of 15%. That matched different peaks of MgO, so after seeing the spectra we set the scale here on ZnO alone. On it the miss is 0.5 eV (15%) with a whole hole in either functional, which is no fresh test. Half a hole does as well on the oxides, but gives no separate first peak in the hydroxide. The heights weren't checked, and we found no measured spectrum of a film like these or of a defect.", "series": "O K edges: oxygen vacancies in amorphous InGaZnO₄ of low density (5.24 g/cm³)", "cell": {"name": "cell 1, site 125", "atoms_with_no_defect": "In24 Ga24 Zn24 O96", "side_Å": 13.43, "film's_density_g/cm³": 5.24}, "charge": "+2", "metals_about_the_vacant_site_in_the_perfect_film": "GaZn2", "atoms_within_4_Å_of_the_defect_or_described_below,_by_their_numbers_in_this_cell,_xyz_in_Å": "the vacant site: 0.00 0.00 0.00; Zn 56: 0.66 -1.85 0.63; O 111: 2.30 -0.98 0.30; O 102: -1.22 -0.42 -2.36; O 159: 1.53 2.06 0.80; O 100: -0.31 -2.91 -0.76; Zn 62: -2.72 -0.44 -1.31; O 156: -0.57 -2.61 1.87; O 136: 0.08 2.79 -1.69; O 114: 1.27 -0.81 -2.91; Zn 53: 3.12 0.93 0.66; Zn 66: -0.18 -2.10 -2.61; In 8: 0.06 1.13 -3.19; Ga 44: 1.74 2.83 -0.85; Zn 68: 2.93 -0.58 -1.78; O 112: 2.90 1.48 -1.42; O 154: -2.07 0.00 3.03; O 108: -3.66 -0.36 0.22; Ga 27: 1.02 3.05 2.22", "about_this_form": ["The film doesn't go back once this defect is undone, so its changes include a lasting rearrangement."], "O": "atom 156", "is": "the most changed O within 4 Å", "neighbours_(and_how_many_O_each_metal_has)": "Zn at 1.90 Å (3 O), Ga at 1.96 Å (5 O), In at 2.23 Å (5 O), In at 2.49 Å (5 O)", "from_the_defect_Å": 3.26, "in_the_perfect_film": "Ga at 1.87 Å (4 O), Zn at 1.89 Å (4 O), In at 2.12 Å (5 O)", "moved_from_there_Å": 0.42, "initial-state_shift_in_r²SCAN_eV": 0.58, "of_which_the_change_from_the_perfect_film_eV": 1.15, "absorption_in_the_perfect_film": {"cross-section_in_Mb_at_every_0.5_eV_from_528_eV": {"r²SCAN, whole hole": "0.00 0.00 0.00 0.00 0.00 0.01 0.05 0.15 0.31 0.48 0.70 0.97 0.87 0.67 0.63 0.64 0.73 0.83 0.86 0.84 0.82 0.83 0.82 0.69 0.62 0.59 0.49 0.40 0.35 0.32 0.31 0.32 0.34 0.34 0.35 0.38 0.40 0.38 0.36 0.37 0.38", "r²SCAN, half a hole": "0.00 0.00 0.00 0.00 0.02 0.05 0.10 0.20 0.28 0.39 0.61 0.81 0.81 0.74 0.70 0.74 0.82 0.88 0.92 0.91 0.90 0.98 0.97 0.89 0.90 0.85 0.70 0.56 0.48 0.44 0.42 0.41 0.41 0.40 0.42 0.45 0.43 0.42 0.41 0.41 0.42", "LAK, whole hole": "0.00 0.00 0.00 0.00 0.00 0.02 0.08 0.20 0.37 0.53 0.75 0.93 0.82 0.64 0.60 0.64 0.73 0.78 0.77 0.76 0.78 0.82 0.78 0.66 0.60 0.55 0.46 0.38 0.34 0.32 0.31 0.32 0.34 0.34 0.35 0.38 0.38 0.36 0.36 0.37 0.37"}, "peaks_in_eV_(and_Mb)": {"r²SCAN, whole hole": "533.6 (0.98), 537.0 (0.86), 545.9 (0.40)", "r²SCAN, half a hole": "533.7 (0.83), 538.7 (1.00), 545.5 (0.45)", "LAK, whole hole": "533.5 (0.93), 538.6 (0.83)"}, "edge_eV": {"r²SCAN, whole hole": 531.82, "r²SCAN, half a hole": 531.79, "LAK, whole hole": 531.64}, "mean_energy_eV": {"r²SCAN, whole hole": 538.63, "r²SCAN, half a hole": 538.96, "LAK, whole hole": 538.56}}, "absorption_with_the_defect": {"cross-section_in_Mb_at_every_0.5_eV_from_528_eV": {"r²SCAN, whole hole": "0.00 0.00 0.00 0.00 0.00 0.03 0.10 0.26 0.55 0.70 0.76 0.93 1.08 0.99 0.80 0.72 0.59 0.52 0.51 0.49 0.51 0.60 0.65 0.60 0.54 0.52 0.54 0.54 0.50 0.49 0.44 0.41 0.40 0.38 0.37 0.36 0.38 0.41 0.41 0.40 0.42", "r²SCAN, half a hole": "0.00 0.00 0.00 0.00 0.02 0.08 0.16 0.34 0.55 0.61 0.70 0.87 1.03 1.11 1.05 0.91 0.78 0.72 0.64 0.60 0.66 0.73 0.70 0.66 0.64 0.65 0.66 0.63 0.62 0.60 0.54 0.51 0.48 0.45 0.42 0.43 0.46 0.46 0.46 0.48 0.48", "LAK, whole hole": "0.00 0.00 0.00 0.00 0.01 0.06 0.16 0.41 0.66 0.72 0.74 0.85 0.98 0.91 0.76 0.66 0.54 0.50 0.48 0.46 0.50 0.60 0.61 0.55 0.51 0.50 0.51 0.51 0.50 0.49 0.44 0.40 0.38 0.37 0.35 0.35 0.39 0.42 0.39 0.39 0.41"}, "peaks_in_eV_(and_Mb)": {"r²SCAN, whole hole": "534.1 (1.08), 538.9 (0.65)", "r²SCAN, half a hole": "534.5 (1.11), 538.5 (0.73)", "LAK, whole hole": "534.1 (0.98), 538.8 (0.62)"}, "edge_eV": {"r²SCAN, whole hole": 531.47, "r²SCAN, half a hole": 531.28, "LAK, whole hole": 531.22}, "mean_energy_eV": {"r²SCAN, whole hole": 538.55, "r²SCAN, half a hole": 538.71, "LAK, whole hole": 538.46}}, "change_from_the_perfect_film_eV": {"edge": {"r²SCAN, whole hole": -0.35, "r²SCAN, half a hole": -0.51, "LAK, whole hole": -0.43}, "mean energy": {"r²SCAN, whole hole": -0.08, "r²SCAN, half a hole": -0.25, "LAK, whole hole": -0.1}}, "run_times": ["r²SCAN ground state, with core levels and field gradients, in VASP, 2 runs (167 to 168 atoms): 872 to 1,159 s each on 16 vCPUs (AMD EPYC).", "r²SCAN single point with a core hole, and its absorption at that density, in VASP, 2 runs (167 to 168 atoms): 2,044 to 3,090 s each on 16 vCPUs (AMD EPYC).", "r²SCAN single point with half a core hole, and its absorption at that density, in VASP, 2 runs (167 to 168 atoms): 2,038 to 2,296 s each on 16 vCPUs (AMD EPYC, Intel Xeon).", "LAK single point with a core hole, and its absorption at that density, in VASP, 2 runs (167 to 168 atoms): 2,688 to 3,323 s each on 16 vCPUs (AMD EPYC).", "LAK ground state, with core levels and field gradients, in VASP, 2 runs (167 to 168 atoms): 1,075 to 1,158 s each on 16 vCPUs (AMD EPYC)."]}